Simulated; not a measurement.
{"formula": "Na(H2S)(SeH)", "space_group": "C2/m", "property": "refractive index and optical absorption", "method": {"name": "r²SCAN+rVV10 by independent particles, moved to HSE06's gap, without excitons, local fields, phonons or spin–orbit coupling", "program": "dft", "known_error": "In our tests on 54 crystals with direct gaps over 1.2 eV, it missed the refractive index measured below the gap by 3% on average, while Abbe numbers were about a quarter too high, and absorption near the edge was often only half the measured."}, "notes": ["Local fields would lower the index and the absorption most for light polarised perpendicular to its chains.", "The remaining notes are on the crystal's structure and ground state.", "The gap in r²SCAN+rVV10 is typically 20 to 30% too narrow, by our tests."], "values": {"refractive_index_at_long_wavelengths": 1.67, "electronic_permittivity": 2.78, "refractive_index_at_589_nm": 1.71, "refractive_index_at_589_nm_by_polarisation": {"at 11° from c": 1.6, "along b": 1.73, "at 32° from a": 1.8}, "birefringence_at_long_wavelengths": 0.17, "birefringence_at_589_nm": 0.202, "abbe_number": 20, "onset_of_direct_absorption_at_1_per_μm_eV": 4.12, "onset_above_band_gap_eV": 0.05, "onset_of_direct_absorption_at_10_per_μm_eV": 4.8, "direct_absorption_at_589_nm_per_μm": 0, "efficiency_of_an_ideal_solar_cell_0.5_μm_thick_by_direct_absorption_percent": 0.0}, "structure": {"cell": {"a": 10.873, "b": 11.009, "c": 4.944, "beta": 111.56}, "sites": [["Na", "4g", 0, 0.1658, 0], ["H", "4i", 0.245, 0, 0.9173], ["H", "8j", 0.1009, 0.3677, 0.5986], ["Se", "4i", 0.2209, 0, 0.1908], ["S", "4h", 0, 0.2832, 0.5]], "relaxed_in": "r²SCAN+rVV10", "starting_structure": "a calculated one, made by putting other elements into a structure from the Materials Project or the Crystallography Open Database and relaxing it with the learned potential PET-OMat"}, "ground_state": {"method": "r²SCAN+rVV10", "program": "dft", "energy_above_hull_meV_per_atom": 54, "magnetic_order": "none"}, "notes_on_the_results": {"notes": ["Every transition is moved up by 0.62 eV, which makes the least direct gap 4.06 eV, as in HSE06. That is also its band gap.", "The transition across r²SCAN+rVV10's least direct gap, at Γ, is allowed: its Kane energy 2|p|²/m is 1.53 eV, as a mean over polarisations.", "Some polarisation reaches 1 per μm at 4.07 eV, and at 4.94 eV all of them do, a spread of 0.88 eV. The first polarisation lies at 34° from a and the last at 11° from c, 89° apart.", "Up to 11 eV, the mean ε₂, smoothed by 0.1 eV, has peaks of 3.7 at 5.7 eV, 3.0 at 8.2 eV and 2.9 at 9.6 eV.", "The onsets share the error of HSE06's gap. In our tests on crystals other than halides to which it gave 4 to 6 eV, HSE06 missed 14 measured band gaps by 0.4 eV on average, nearly always too narrow, and 28 edges of absorption by as much, either way."]}, "run_times": {"this_property": ["HSE06 single point with band energies (12 atoms, 24 k-points, bands at 3 k-points): 13 s on 16 vCPUs (Intel Xeon).", "r²SCAN+rVV10 single point with independent-particle optics (12 atoms, 75 k-points, 86 bands, k·p interpolation between the k-points): 37 s on 4 vCPUs (AMD EPYC).", "r²SCAN+rVV10 single point with independent-particle optics (12 atoms, 75 k-points, 1 k-point for the optics, 24 empty bands): 18 s on 4 vCPUs (AMD EPYC).", "Together these used 7.1 vCPU-minutes."]}}